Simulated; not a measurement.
{"series": "Guests on Te's site in As2Te3 (C2/m)", "what_changes": "the guest", "about": "These values are gathered from the members' own records, and the series may have further members that aren't given here. A pair of members is compared in the methods that have both. The methods disagree on it if two put it in opposite orders, each by more than any stated margin, and it's otherwise too close to tell if one is within that margin. Signs are counted likewise. A percentage is null where the mean size is within the margin. Agreement between methods doesn't show that they're right.", "quantities": [{"quantity": "the donor level, at which it stops being positive, in eV below the conduction-band bottom", "methods_and_checks": ["Each member is one guest atom in a supercell at one k-point, corrected for the cell's size, and usually by a larger cell in r²SCAN, which in narrow gaps has four. With VASP its structures were searched for in PBEsol and relaxed in r²SCAN, with rVV10 where that is named. The hybrids HSE06 and DD-RSH-CAM, in our DFT code, start mainly from those and from each other's, and r²SCAN's levels are set against HSE06's band edges, so the three aren't independent. Spin–orbit coupling is left out. Where an element has several sites, members may be on different ones. A value that isn't settled is left out, and the members' own records have further doubts. On 104 measured levels r²SCAN was 14% of the gap off on average, which passed our mark. It missed on 3d metals on a site and in Ge. On 105 measured levels HSE06 was 13% of the gap off on average, which passed our mark. It missed on 3d metals on a site, on interstitials and in Ge. On 98 measured levels DD-RSH-CAM was 16% of the gap off on average, which passed our mark. It missed on 3d metals on a site, on interstitials, in Ge, on single acceptors, on interstitial hydrogen and on 3d metals. The tests of the method as it's run here weren't blind: the calculation, and our rules for which values count, were refined after results on those cases had been seen, though nothing was fitted to them. In earlier blind tests against measurement, all three passed our mark on hydrogen and missed it on single donors, and r²SCAN passed it on 3d metals and missed it on single acceptors. A level in the gap is never negative, so the tally of signs says nothing here."], "members": [{"member": "H", "note": "It is (+1/−1) in each method.", "r²SCAN+rVV10": 0.17, "HSE06": 0.08, "DD-RSH-CAM": 0.05}, {"member": "O", "note": "None is counted, though there may be one, in r²SCAN+rVV10. It isn't settled in HSE06 and DD-RSH-CAM."}, {"member": "F", "note": "It is (+1/−1) in each method.", "r²SCAN+rVV10": 0.22, "HSE06": 0.22, "DD-RSH-CAM": 0.15}, {"member": "Si", "note": "None is counted, though there may be one, in each method."}, {"member": "P", "note": "None is counted, though there may be one, in each method."}, {"member": "S", "note": "None is counted, though there may be one, in DD-RSH-CAM. It isn't settled in r²SCAN+rVV10 and HSE06."}, {"member": "Se", "note": "None is counted, though there may be one, in each method."}, {"member": "Sn", "note": "None is counted, though there may be one, in r²SCAN+rVV10 and HSE06. It isn't settled in DD-RSH-CAM."}, {"member": "Sb", "note": "It is (+1/−1) in r²SCAN+rVV10 and HSE06. None was found in DD-RSH-CAM.", "r²SCAN+rVV10": 0.69, "HSE06": 0.64}, {"member": "I", "note": "It is (+1/−1) in each method.", "r²SCAN+rVV10": 0.33, "HSE06": 0.3, "DD-RSH-CAM": 0.3}], "agreement": {"margin": 0.05, "all methods": {"on_each_member's_sign": {"agree": 3, "disagree": 0, "too_close_to_tell": 1}, "on_each_pair's_order": {"agree": 5, "disagree": 0, "too_close_to_tell": 1}}, "HSE06 against r²SCAN+rVV10": {"on_each_member's_sign": {"agree": 4, "disagree": 0}, "on_each_pair's_order": {"agree": 5, "disagree": 0, "too_close_to_tell": 1}, "mean_difference": -0.0425, "mean_absolute_difference_as_percent_of_the_mean_size": 12.1, "mean_absolute_difference_in_changes_between_members_as_percent_of_their_mean_size": 17.4}, "DD-RSH-CAM against r²SCAN+rVV10": {"on_each_member's_sign": {"agree": 2, "disagree": 0, "too_close_to_tell": 1}, "on_each_pair's_order": {"agree": 2, "disagree": 0, "too_close_to_tell": 1}, "mean_difference": -0.0733, "mean_absolute_difference_as_percent_of_the_mean_size": 30.6, "mean_absolute_difference_in_changes_between_members_as_percent_of_their_mean_size": 56.2}}}, {"quantity": "the acceptor level, at which it turns negative, in eV above the valence-band top", "methods_and_checks": ["Each member is one guest atom in a supercell at one k-point, corrected for the cell's size, and usually by a larger cell in r²SCAN, which in narrow gaps has four. With VASP its structures were searched for in PBEsol and relaxed in r²SCAN, with rVV10 where that is named. The hybrids HSE06 and DD-RSH-CAM, in our DFT code, start mainly from those and from each other's, and r²SCAN's levels are set against HSE06's band edges, so the three aren't independent. Spin–orbit coupling is left out. Where an element has several sites, members may be on different ones. A value that isn't settled is left out, and the members' own records have further doubts. On 104 measured levels r²SCAN was 14% of the gap off on average, which passed our mark. It missed on 3d metals on a site and in Ge. On 105 measured levels HSE06 was 13% of the gap off on average, which passed our mark. It missed on 3d metals on a site, on interstitials and in Ge. On 98 measured levels DD-RSH-CAM was 16% of the gap off on average, which passed our mark. It missed on 3d metals on a site, on interstitials, in Ge, on single acceptors, on interstitial hydrogen and on 3d metals. The tests of the method as it's run here weren't blind: the calculation, and our rules for which values count, were refined after results on those cases had been seen, though nothing was fitted to them. In earlier blind tests against measurement, all three passed our mark on hydrogen and missed it on single donors, and r²SCAN passed it on 3d metals and missed it on single acceptors. A level in the gap is never negative, so the tally of signs says nothing here."], "members": [{"member": "H", "note": "It is (+1/−1) in each method.", "r²SCAN+rVV10": 0.59, "HSE06": 0.65, "DD-RSH-CAM": 0.56}, {"member": "O", "note": "It is (0/−2) in r²SCAN+rVV10. It isn't settled in HSE06 and DD-RSH-CAM.", "r²SCAN+rVV10": 0.63}, {"member": "F", "note": "It is (+1/−1) in each method.", "r²SCAN+rVV10": 0.54, "HSE06": 0.51, "DD-RSH-CAM": 0.45}, {"member": "Si", "note": "It is (0/−2) in each method.", "r²SCAN+rVV10": 0.22, "HSE06": 0.3, "DD-RSH-CAM": 0.17}, {"member": "P", "note": "A hydrogen-like model gives it in each method.", "r²SCAN+rVV10": 0.0, "HSE06": 0.0, "DD-RSH-CAM": 0.0}, {"member": "S", "note": "None is counted, though there may be one, in DD-RSH-CAM. It isn't settled in r²SCAN+rVV10 and HSE06."}, {"member": "Se", "note": "None is counted, though there may be one, in each method."}, {"member": "Sn", "note": "It is (0/−2) in r²SCAN+rVV10 and HSE06. It isn't settled in DD-RSH-CAM.", "r²SCAN+rVV10": 0.47, "HSE06": 0.51}, {"member": "Sb", "note": "It is (+1/−1) in r²SCAN+rVV10 and HSE06. A hydrogen-like model gives it in DD-RSH-CAM.", "r²SCAN+rVV10": 0.07, "HSE06": 0.09, "DD-RSH-CAM": 0.0}, {"member": "I", "note": "It is (+1/−1) in each method.", "r²SCAN+rVV10": 0.43, "HSE06": 0.43, "DD-RSH-CAM": 0.3}], "agreement": {"margin": 0.05, "all methods": {"on_each_member's_sign": {"agree": 5, "disagree": 0, "too_close_to_tell": 2}, "on_each_pair's_order": {"agree": 17, "disagree": 0, "too_close_to_tell": 4}}, "HSE06 against r²SCAN+rVV10": {"on_each_member's_sign": {"agree": 6, "disagree": 0, "too_close_to_tell": 1}, "on_each_pair's_order": {"agree": 18, "disagree": 0, "too_close_to_tell": 3}, "mean_difference": 0.0243, "mean_absolute_difference_as_percent_of_the_mean_size": 9.9, "mean_absolute_difference_in_changes_between_members_as_percent_of_their_mean_size": 16.6}, "DD-RSH-CAM against r²SCAN+rVV10": {"on_each_member's_sign": {"agree": 4, "disagree": 0, "too_close_to_tell": 2}, "on_each_pair's_order": {"agree": 13, "disagree": 0, "too_close_to_tell": 2}, "mean_difference": -0.0617, "mean_absolute_difference_as_percent_of_the_mean_size": 20.0, "mean_absolute_difference_in_changes_between_members_as_percent_of_their_mean_size": 18.6}}}, {"quantity": "formation energy from the elements at 0 K, with the Fermi level in mid-gap, in eV", "methods_and_checks": ["The guest comes from its element at 0 K, and any atom that it replaces returns to its own, so no compound limits their chemical potentials. The Fermi level is in the middle of HSE06's gap, and each method has its own lowest charge there. The elements have r²SCAN's structures and magnetic orders in each method, but for weak moments and moves worth under 0.05 eV, and any change that r²SCAN found in a larger supercell is added in each. Unless it's noted otherwise, the r²SCAN and rev-vdW-DF2 values are VASP's, shifted by our DFT code's difference from it on single points in r²SCAN. The HSE06 value comes from the same code and supercells as its levels, with no dispersion forces. The rev-vdW-DF2 value comes from single points in VASP on r²SCAN's structures and spins, at each charge within 0.5 eV of the lowest in r²SCAN. HSE06's and rev-vdW-DF2's formation energies haven't been checked against measurements."], "members": [{"member": "H", "r²SCAN+rVV10": 0.9, "HSE06": 0.54, "rev-vdW-DF2": 0.99}, {"member": "O", "r²SCAN+rVV10": -1.09, "rev-vdW-DF2": -1.13}, {"member": "F", "r²SCAN+rVV10": -2.19, "HSE06": -2.22, "rev-vdW-DF2": -2.06}, {"member": "Si", "r²SCAN+rVV10": 1.29, "HSE06": 1.26, "rev-vdW-DF2": 1.25}, {"member": "P", "r²SCAN+rVV10": 0.68, "HSE06": 0.65, "rev-vdW-DF2": 0.66}, {"member": "Sn", "r²SCAN+rVV10": 0.98, "HSE06": 0.9, "rev-vdW-DF2": 0.89}, {"member": "Sb", "r²SCAN+rVV10": 0.47, "HSE06": 0.44, "rev-vdW-DF2": 0.46}, {"member": "I", "r²SCAN+rVV10": 0.19, "HSE06": 0.22, "rev-vdW-DF2": 0.15}], "agreement": {"margin": 0.1, "all methods": {"on_each_member's_sign": {"agree": 8, "disagree": 0}, "on_each_pair's_order": {"agree": 25, "disagree": 1, "too_close_to_tell": 2}}, "rev-vdW-DF2 against r²SCAN+rVV10": {"on_each_member's_sign": {"agree": 8, "disagree": 0}, "on_each_pair's_order": {"agree": 27, "disagree": 0, "too_close_to_tell": 1}, "mean_difference": -0.0025, "mean_absolute_difference_as_percent_of_the_mean_size": 5.9, "mean_absolute_difference_in_changes_between_members_as_percent_of_their_mean_size": 6.2}, "HSE06 against r²SCAN+rVV10": {"on_each_member's_sign": {"agree": 7, "disagree": 0}, "on_each_pair's_order": {"agree": 18, "disagree": 1, "too_close_to_tell": 2}, "mean_difference": -0.0757, "mean_absolute_difference_as_percent_of_the_mean_size": 8.8, "mean_absolute_difference_in_changes_between_members_as_percent_of_their_mean_size": 10.2}}}, {"quantity": "its charge with the Fermi level in mid-gap", "methods_and_checks": ["Each member is one guest atom in a supercell at one k-point, corrected for the cell's size, and usually by a larger cell in r²SCAN, which in narrow gaps has four. With VASP its structures were searched for in PBEsol and relaxed in r²SCAN, with rVV10 where that is named. The hybrids HSE06 and DD-RSH-CAM, in our DFT code, start mainly from those and from each other's, and r²SCAN's levels are set against HSE06's band edges, so the three aren't independent. Spin–orbit coupling is left out. Where an element has several sites, members may be on different ones. A value that isn't settled is left out, and the members' own records have further doubts. On 104 measured levels r²SCAN was 14% of the gap off on average, which passed our mark. It missed on 3d metals on a site and in Ge. On 105 measured levels HSE06 was 13% of the gap off on average, which passed our mark. It missed on 3d metals on a site, on interstitials and in Ge. On 98 measured levels DD-RSH-CAM was 16% of the gap off on average, which passed our mark. It missed on 3d metals on a site, on interstitials, in Ge, on single acceptors, on interstitial hydrogen and on 3d metals. The tests of the method as it's run here weren't blind: the calculation, and our rules for which values count, were refined after results on those cases had been seen, though nothing was fitted to them. In earlier blind tests against measurement, all three passed our mark on hydrogen and missed it on single donors, and r²SCAN passed it on 3d metals and missed it on single acceptors. In the tallies, a charge of 0 or two equal charges count as too close to tell."], "members": [{"member": "H", "r²SCAN+rVV10": 1.0, "HSE06": 1.0, "DD-RSH-CAM": 1.0}, {"member": "O", "r²SCAN+rVV10": 0.0}, {"member": "F", "r²SCAN+rVV10": 1.0, "HSE06": 1.0, "DD-RSH-CAM": 1.0}, {"member": "Si", "r²SCAN+rVV10": -2.0, "HSE06": -2.0, "DD-RSH-CAM": -2.0}, {"member": "P", "r²SCAN+rVV10": -1.0, "HSE06": -1.0, "DD-RSH-CAM": -1.0}, {"member": "S", "DD-RSH-CAM": 0.0}, {"member": "Sn", "r²SCAN+rVV10": 0.0, "HSE06": 0.0}, {"member": "Sb", "r²SCAN+rVV10": -1.0, "HSE06": -1.0, "DD-RSH-CAM": -1.0}, {"member": "I", "r²SCAN+rVV10": 1.0, "HSE06": 1.0, "DD-RSH-CAM": 1.0}], "agreement": {"all methods": {"on_each_member's_sign": {"agree": 6, "disagree": 0, "too_close_to_tell": 1}, "on_each_pair's_order": {"agree": 17, "disagree": 0, "too_close_to_tell": 4}}, "HSE06 against r²SCAN+rVV10": {"on_each_member's_sign": {"agree": 6, "disagree": 0, "too_close_to_tell": 1}, "on_each_pair's_order": {"agree": 17, "disagree": 0, "too_close_to_tell": 4}, "mean_difference": 0.0, "mean_absolute_difference_as_percent_of_the_mean_size": 0.0, "mean_absolute_difference_in_changes_between_members_as_percent_of_their_mean_size": 0.0}, "DD-RSH-CAM against r²SCAN+rVV10": {"on_each_member's_sign": {"agree": 6, "disagree": 0}, "on_each_pair's_order": {"agree": 11, "disagree": 0, "too_close_to_tell": 4}, "mean_difference": 0.0, "mean_absolute_difference_as_percent_of_the_mean_size": 0.0, "mean_absolute_difference_in_changes_between_members_as_percent_of_their_mean_size": 0.0}}}, {"quantity": "the distance from the guest to its nearest atom at that charge, in Å", "methods_and_checks": ["It is VASP's, in the first supercell, after a search in PBEsol, and wasn't checked against measurement. Each functional relaxes from the last one's structure, and stops once it's predicted to gain under 8 meV more (16 in r²SCAN, after its first step), so distances may be a few hundredths of an Å off its own minimum, or still the last one's."], "members": [{"member": "H", "r²SCAN+rVV10": 1.55}, {"member": "O", "r²SCAN+rVV10": 1.71}, {"member": "F", "r²SCAN+rVV10": 1.81}, {"member": "Si", "r²SCAN+rVV10": 2.41}, {"member": "P", "r²SCAN+rVV10": 2.37}, {"member": "Sn", "r²SCAN+rVV10": 2.71}, {"member": "Sb", "r²SCAN+rVV10": 2.67}, {"member": "I", "r²SCAN+rVV10": 2.72}]}]}